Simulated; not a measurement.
{"film": "amorphous Ga–Zn oxide (Ga:Zn = 1:1)", "defect": "one H in an oxygen vacancy", "method": "Plane-wave PAW DFT in VASP 6.6.1, with the potentials In_d, Ga_d_GW, Zn, O and H, at 450 eV, in a periodic amorphous cell of about 72 metal atoms, made self-consistent at the one k-point (¼, ¼, ¼). Each run begins with a rough one in PBEsol, which in a charged cell gives a BRMIX warning, as it starts from neutral atoms. Every run is a single point at a structure that r²SCAN relaxed in our DFT code, in a cell that a learned potential had quenched. A defect's structure is a minimum from a search about one site. It needn't be the lowest there, nor its charge the stable one. The cell has one defect for about 100 O, and a uniform background cancels any charge. Its O are matched to the perfect film's by the least movement, which also names any vacant site, and a distance from the defect is from the nearest of that site and its H. r²SCAN and LAK are meta-GGAs, and HSE06 is a screened hybrid. A quadrupole coupling, as NMR sees it, is C_Q = eQV_zz/h, where V_zz is the largest principal value in size of the electric field gradient at the nucleus, with the atoms at rest and no spin. η is that tensor's asymmetry, from 0 to 1, and near 1 the sign of C_Q means little. Q is 2.85783 for ²H, −25.58 for ¹⁷O, 772 for ¹¹⁵In, 107 for ⁷¹Ga and 122 for ⁶⁷Zn, in mb (Pyykkö, Mol. Phys. 116, 1328, 2018), the last good to 8%. The cores are frozen, so their polarisation is left out. The atoms described are any H, any hydroxyl's O, the nearest metal to any H on metal and, where electrons are trapped, the nearby metal or pair of metals whose spheres gain most s electrons in r²SCAN. Beside an H, those must also match the metals that hold the electrons in our DFT code. If that leaves no O or no metal, the most changed one is added, which is that within 4 Å whose 1s level the defect moves most, up or down. In, Ga and Zn count as bonded to O within 2.65, 2.35 and 2.5 Å, and to H within 2.45, 2.2 and 2.25, and H to O within 1.3.", "film's_making": "The film is modelled by 8 cubic, periodic and stoichiometric cells of 162 atoms, with no surface and no hydrogen of their own. A learned potential cooled each from a melt, at 10 K/ps from 1,900 to 700 K, at no pressure. r²SCAN relaxed the cells to zero pressure, though a cube keeps a shear stress of about 1 GPa, and aged them: it put a vacancy (neutral, and +2) or a proton at each O, or a hydride beside each metal atom, relaxed, undid that and relaxed again, and kept any form that was over 0.04 eV lower with no O–O or metal–metal bond. A wider search can still find lower ones. A sputtered or ALD film isn't made so, and its structure may differ.", "known_errors": "Against PySCF's r²SCAN with all electrons in 11 small molecules, the gradients at In, Ga and Zn were on average 10 to 12% too small with the usual potentials, and 2 to 4% with semicore ones, which free the next s and p shells. With either they were about 4% too small at O, and 3% too large at H. In four cells of amorphous InGaZnO₄, semicore potentials raised In's by 10%, Ga's by 9% and Zn's by 4%. No value here is corrected for that. In five defects' cells with the usual potentials, a cutoff of 600 eV or four k-points moved an element's in r²SCAN by under 1% on average. No larger cell was tried, and no second code has repeated a film.", "lab_check": "Against seven measured couplings of Zn, Ga and O in crystalline oxides and hydroxides, r²SCAN's median miss was 20%, which misses our bar of 15%, LAK's 20% and HSE06's 18%. r²SCAN's were 20 to 26% too small at three Ga, 43% at the one Zn, and up to 17% too large at three O. With semicore potentials, which we tried afterwards, its median miss was 18%. We found none at In or H, or in a film.", "series": "Quadrupole couplings: single H atoms in oxygen vacancies in amorphous Ga–Zn oxide (Ga:Zn = 1:1)", "cell": {"name": "cell 4, site 106", "atoms_with_no_defect": "Ga36 Zn36 O90", "side_Å": 12.64, "film's_density_g/cm³": 5.17}, "charge": "−1", "hydrogen_is": "H on metal", "metals_about_the_vacant_site_in_the_perfect_film": "GaZn2", "atoms_within_4_Å_of_the_defect_or_described_below,_by_their_numbers_in_this_cell,_xyz_in_Å": "the vacant site: -0.11 0.87 -0.01; H 161: 0.00 0.00 0.00; Zn 36: 1.30 1.11 -0.26; Zn 38: -0.81 -0.83 -1.06; O 141: -0.10 2.54 -0.04; O 117: 2.54 -0.25 -0.79; Ga 24: -1.31 2.88 1.38; O 84: -1.99 1.27 2.06; O 128: -2.28 -1.40 1.00; O 106: -0.38 -2.82 -0.53; Ga 33: -0.18 3.27 -1.71; O 103: 1.59 2.73 -2.02; O 143: 2.71 2.19 0.86; O 122: -2.49 -0.66 -1.97; O 73: -0.02 -1.51 -2.93; O 140: 1.74 -2.49 1.47; Ga 3: -3.21 0.16 1.23; O 104: -1.41 2.41 -2.78; O 83: 0.18 3.14 2.64; Zn 61: 2.91 -2.07 -0.06; Zn 68: -1.48 -1.93 2.69; Zn 39: -2.21 -3.10 0.01; Zn 50: -2.85 1.08 -2.66; Ga 26: 1.86 3.45 2.00; Ga 8: 0.47 -3.12 -2.17; Ga 15: 0.54 -3.70 0.87; Ga 5: 1.67 -1.71 3.13; O 105: -0.01 -1.28 3.78; Zn 42: -2.79 4.64 0.83", "about_this_form": ["Its H is bonded as at charge +1, and metals nearby trap the two further electrons. Except in Ga-rich films with no In, such forms nearly always lie over their site's form at +1 in HSE06, even with the Fermi level at the conduction edge."], "nuclei": [{"nucleus": "²H of atom 161", "is": "an H on metal", "neighbours_(and_how_many_O_each_metal_has)": "Zn at 1.57 Å (3 O), Zn at 1.73 Å (4 O); nearest O at 2.55 and 2.67 Å", "C_Q_MHz": {"r²SCAN": 0.082, "LAK": 0.085, "HSE06": 0.084}, "η": {"r²SCAN": 0.27, "LAK": 0.26, "HSE06": 0.28}}, {"nucleus": "¹⁷O of atom 103", "is": "the most changed O within 4 Å", "neighbours_(and_how_many_O_each_metal_has)": "Ga at 1.87 Å (4 O), Ga at 1.87 Å (4 O), Zn at 2.04 Å (4 O), Zn at 2.41 Å (4 O)", "from_the_defect_Å": 3.22, "in_the_perfect_film": "Ga at 1.88 Å (4 O), Ga at 1.94 Å (4 O), Zn at 2.11 Å (4 O), Zn at 2.12 Å (4 O)", "moved_from_there_Å": 0.3, "in_the_perfect_film_in_r²SCAN": {"C_Q_MHz": 3.59, "η": 0.48}, "C_Q_MHz": {"r²SCAN": 2.73, "LAK": 2.52, "HSE06": 2.87}, "η": {"r²SCAN": 0.56, "LAK": 0.57, "HSE06": 0.56}}, {"nucleus": "⁶⁷Zn of atom 38", "is": "the nearest metal to an H on metal", "neighbours": "O at 1.92, 2.11 and 2.14 Å; H at 1.57 Å; nearest metal Ga at 2.85 Å", "from_the_defect_Å": 1.57, "in_the_perfect_film": "O at 1.92, 1.98, 2.11, 2.28 and 2.32 Å; nearest metal Zn at 2.82 Å", "moved_from_there_Å": 0.24, "in_the_perfect_film_in_r²SCAN": {"C_Q_MHz": -19.0, "η": 0.99}, "C_Q_MHz": {"r²SCAN": -31.6, "LAK": -31.9, "HSE06": -33.2}, "η": {"r²SCAN": 0.66, "LAK": 0.67, "HSE06": 0.63}}, {"nucleus": "⁷¹Ga of atom 24", "is": "a metal with a share of the trapped electrons", "neighbours": "O at 1.87, 1.89 and 1.96 Å; nearest metal Zn at 2.37 Å", "from_the_defect_Å": 2.72, "in_the_perfect_film": "O at 1.80, 1.84, 1.85 and 1.88 Å; nearest metal Zn at 3.12 Å", "moved_from_there_Å": 0.97, "s_electrons_gained_in_r²SCAN": 0.13, "in_the_perfect_film_in_r²SCAN": {"C_Q_MHz": -9.9, "η": 0.98}, "C_Q_MHz": {"r²SCAN": 23.9, "LAK": -24.9, "HSE06": -25.1}, "η": {"r²SCAN": 0.97, "LAK": 0.98, "HSE06": 0.98}}, {"nucleus": "⁶⁷Zn of atom 42", "is": "a metal with a share of the trapped electrons", "neighbours": "O at 1.95, 1.98 and 2.08 Å; nearest metal Ga at 2.37 Å", "from_the_defect_Å": 4.7, "in_the_perfect_film": "O at 1.89, 1.89, 2.08 and 2.21 Å; nearest metal Zn at 2.98 Å", "moved_from_there_Å": 0.26, "s_electrons_gained_in_r²SCAN": 0.09, "in_the_perfect_film_in_r²SCAN": {"C_Q_MHz": -34.3, "η": 0.89}, "C_Q_MHz": {"r²SCAN": 16.7, "LAK": 16.9, "HSE06": 17.6}, "η": {"r²SCAN": 0.8, "LAK": 0.84, "HSE06": 0.87}}], "other_atoms_within_4_Å": {"columns": "the atom (and its neighbours), its distance from the defect in Å, C_Q in MHz in the perfect film in r²SCAN, the same here in r²SCAN, LAK and HSE06, and η here in r²SCAN", "rows": ["Zn 36 (4 O and 1 H, was 4 O) 1.46 26.3 38.4 39.1 39.0 0.61", "O 141 (Ga2Zn, was Ga2Zn2) 1.68 3.64 4.70 4.40 4.81 0.36", "O 117 (GaZn2) 2.67 4.83 4.95 4.66 5.11 0.33", "O 84 (Ga2Zn) 2.83 4.55 4.34 4.05 4.55 0.55", "O 128 (GaZn2, was GaZn3) 2.85 3.71 4.81 4.49 4.95 0.41", "O 106 (Ga2Zn2) 2.90 2.75 3.43 3.20 3.56 0.23", "Ga 33 (4 O) 2.94 13.2 -10.7 -10.7 -11.3 0.72", "O 143 (GaZn3) 3.24 2.33 1.90 1.70 2.04 0.22", "O 122 (GaZn2, was GaZn3) 3.24 2.54 3.44 3.22 3.59 0.69", "O 73 (GaZn3) 3.30 -3.30 -3.37 -3.20 -3.52 0.40", "O 140 (Ga2Zn) 3.38 4.96 5.01 4.58 5.24 0.70", "Ga 3 (4 O) 3.42 7.2 9.0 9.0 9.4 0.17", "O 104 (Ga2Zn) 3.42 4.70 4.82 4.52 5.01 0.62", "O 83 (Ga3) 3.50 6.05 5.27 4.78 5.52 0.24", "Zn 61 (5 O) 3.57 -14.0 -14.2 -14.5 -14.5 0.41", "Zn 68 (4 O) 3.62 15.6 -18.9 -19.1 -19.6 0.85", "Zn 39 (4 O) 3.80 -19.8 -18.1 -18.4 -18.8 0.77", "Zn 50 (4 O) 3.81 35.3 33.8 34.6 34.6 0.38", "Ga 26 (4 O) 3.82 15.0 14.4 14.4 15.0 0.41", "Ga 8 (4 O) 3.83 14.8 14.9 15.1 15.7 0.17", "Ga 15 (4 O) 3.84 -18.6 -17.5 -17.6 -18.4 0.72", "Ga 5 (4 O) 3.94 15.0 15.0 15.1 15.7 0.72", "O 105 (GaZn3) 3.99 4.40 4.15 3.88 4.24 0.51"]}, "run_times": ["r²SCAN ground state, with core levels and field gradients, in VASP, 2 runs (162 atoms): 352 to 616 s each on 16 vCPUs (AMD EPYC).", "LAK ground state, with core levels and field gradients, in VASP (162 atoms): 427 s on 16 vCPUs (AMD EPYC).", "HSE06 ground state, with core levels and field gradients, in VASP (162 atoms): 2,748 s on 16 vCPUs (Intel Xeon)."]}